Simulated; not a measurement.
{"formula": "Sc8CSe3S3", "space_group": "R-3m", "property": "orbital make-up of the electronic states", "method": {"name": "r²SCAN, with Löwdin's projections of the states", "program": "our DFT code", "known_error": "In our tests on 61 crystals, our DFT code and VASP agreed within 0.05 eV on a centre and 1 point on a share nine times in ten, but another choice of orbitals often changes a share by 10 to 60% of itself, and typically moves a centre by 0.1 eV, or by 0.3 for an early metal's d and 0.7 for a metal's p."}, "notes": ["Our DFT code projects the states on free atoms' orbitals, made orthogonal by Löwdin's method, and our own script averages over energy, so counts and shares are approximate.", "A shell's centre is the mean energy of the middle 80% of its filled states, over all its element's atoms, and its marks are the means around their 10% and 90% points. Its count includes its share of the bonds, so a formally empty shell has one too.", "Energies are from the Fermi level, and states are counted down to −17 eV. A shell may have gaps between its marks, so its centre is a mean and needn't be a level. Weight in a distant band can pull a mark far out, and the centre too.", "Densities of states are of both spins, and are converged to about 5%, except beside narrow peaks and in dips. Those at the Fermi level are averaged over about 0.1 eV, so beside a steep edge they take in its tail.", "The rest of the states lies in shells that aren't named, such as most elements' outer s, or in no orbital, as between the atoms. Most metals' empty p shells aren't projected on, so their neighbours' counts and shares take in part of that weight.", "The d shell of Sc is wide enough to take in part of the neighbours' states, so its weight in the filled states and at the Fermi level can be too high.", "These states are calculated without spin–orbit coupling, which would split Se 4p."], "structure": {"cell": {"a": 7.37, "c": 18.558}, "sites": [["Sc", "6c", 0, 0, 0.2596], ["Sc", "18h", 0.1503, 0.8497, 0.0695], ["C", "3a", 0, 0, 0], ["Se", "9d", 0.5, 0, 0.5], ["S", "9e", 0.5, 0, 0]], "relaxed_in": "r²SCAN", "starting_structure": "a calculated one from the Alexandria database"}, "values": {"filled_shells": {"Sc 3d": {"electrons_per_atom": 2.0, "centre_eV": -2.99, "lower_mark_eV": null, "upper_mark_eV": -0.2}, "C 2p": {"electrons_per_atom": 3.5, "centre_eV": -2.9, "lower_mark_eV": -3.6, "upper_mark_eV": -2.7}, "Se 4p": {"electrons_per_atom": 4.8, "centre_eV": -4.85, "lower_mark_eV": -6.3, "upper_mark_eV": -3.6}, "S 3p": {"electrons_per_atom": 4.7, "centre_eV": -5.64, "lower_mark_eV": -6.7, "upper_mark_eV": -4.4}}, "states_at_the_fermi_level_per_eV_per_atom": 0.53, "mean_states_per_eV_per_atom_in_ranges_from_the_fermi_level": {"−1.5 to 0 eV": 0.36, "−0.3 to 0 eV": 0.52, "0 to 0.3 eV": 0.38, "0 to 1.5 eV": 0.7}, "shares_at_the_fermi_level_percent": {"Sc 3d": 86, "Se 4p": 3, "S 3p": 2, "the rest": 9}, "states_at_the_fermi_level_per_eV_per_atom_of_its_element": {"Sc 3d": 0.85, "C 2p": 0.03, "Se 4p": 0.066, "S 3p": 0.049}}, "ground_state": {"method": "r²SCAN", "program": "our DFT code", "energy_above_hull_meV_per_atom": 38, "magnetic_order": "none"}, "notes_on_the_results": {"notes": ["Part of Sc 3d lies far down, among the s bands, which pull its lower mark down to −8.8 eV, so that isn't given as a value.", "Within 1.5 eV of the Fermi level the density of states, per eV and atom and averaged over about 0.1 eV, is highest (1.20) at the upper end of that range. Within 1.5 eV of the Fermi level it is lowest (0.034) at the lower end of that range."]}, "run_times": {"this_property": ["Our DFT code, r²SCAN single point with density of states (15 atoms, 6×6×6 k-mesh, 11×11×11 k-mesh for the density of states): 29 s on 16 vCPUs (AMD EPYC)."]}}